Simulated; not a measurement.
{"series": "Capture at the levels of Al_Ge–S_Ge in germanium", "what_changes": "the charge", "about": "These values are gathered from the members' own records, and the series may have further members that aren't given here. A pair of members is compared in the methods that have both. The methods disagree on it if two put it in opposite orders, each by more than any stated margin, and it's otherwise too close to tell if one is within that margin. Signs are counted likewise. A percentage is null where the mean size is within the margin. Agreement between methods doesn't show that they're right.", "quantities": [{"quantity": "the level above the valence band, in eV", "methods_and_checks": ["DFT, in supercells of 120 to 224 sites, with the screened hybrid HSE06, r²SCAN with 1/ε∞ of exact exchange (DD-r²SCAN), the middle-range hybrid HISS and plain r²SCAN. Each has its own band edges and its own curves, along the line between the two charges' minima. A small v is a vacancy. HSE06's levels passed their lab check, missing 55 measured ones, mostly in Si, Ge and GaN, by 0.13 eV on average (10% of the gap), while HISS's and r²SCAN's failed it. HSE06's differences within a host missed by 0.14 eV, nearly their own mean size, its only three in oxides were about 0.4 eV too shallow, and no gate oxide or silicon nitride was checked."], "members": [{"member": "(+1/0)", "note": "Its own record has further notes.", "HSE06": 0.55, "DD-r²SCAN": 0.44, "HISS": 0.77, "r²SCAN": 0.27}, {"member": "(0/-1)", "note": "Its own record has further notes. In Al_Ge–S_Ge(-1), S has left its site. It's outside the gap in r²SCAN.", "HSE06": 0.61, "DD-r²SCAN": 0.6, "HISS": 0.86}], "agreement": {"all methods": {"on_each_member's_sign": {"agree": 2, "disagree": 0}, "on_each_pair's_order": {"disagree": 0}}, "DD-r²SCAN against HSE06": {"on_each_member's_sign": {"agree": 2, "disagree": 0}, "on_each_pair's_order": {"disagree": 0}, "mean_difference": -0.06, "mean_absolute_difference_as_percent_of_the_mean_size": 10.3, "mean_absolute_difference_in_changes_between_members_as_percent_of_their_mean_size": 166.7}, "HISS against HSE06": {"on_each_member's_sign": {"agree": 2, "disagree": 0}, "on_each_pair's_order": {"disagree": 0}, "mean_difference": 0.235, "mean_absolute_difference_as_percent_of_the_mean_size": 40.5, "mean_absolute_difference_in_changes_between_members_as_percent_of_their_mean_size": 50.0}}}, {"quantity": "the mean of the two charges' relaxation energies, in eV", "methods_and_checks": ["DFT, in supercells of 120 to 224 sites, with the screened hybrid HSE06, r²SCAN with 1/ε∞ of exact exchange (DD-r²SCAN), the middle-range hybrid HISS and plain r²SCAN. Each has its own band edges and its own curves, along the line between the two charges' minima. A small v is a vacancy. These missed their lab check: 20 in HSE06, mostly in GaN, were too large by 0.17 eV on average (53% of their mean), as an offset and not a factor, though changes within a host were good to 28%."], "members": [{"member": "(+1/0)", "note": "Its own record has further notes."}, {"member": "(0/-1)", "note": "Its own record has further notes. In Al_Ge–S_Ge(-1), S has left its site. HSE06's and DD-r²SCAN's rest on an extended curve."}]}, {"quantity": "the classical barrier to capturing an electron, in eV, where the level is in the gap and the curves give one under 2.5", "methods_and_checks": ["DFT, in supercells of 120 to 224 sites, with the screened hybrid HSE06, r²SCAN with 1/ε∞ of exact exchange (DD-r²SCAN), the middle-range hybrid HISS and plain r²SCAN. Each has its own band edges and its own curves, along the line between the two charges' minima. A small v is a vacancy. These missed their lab check: half of 16 in HSE06 were 0.12 to 2.3 eV where the measured activation energy is under 0.09, so a high one doesn't show that the real capture is slow."], "members": [{"member": "(+1/0)", "note": "Its own record has further notes. HSE06's, DD-r²SCAN's, HISS's and r²SCAN's rest on an extended curve."}, {"member": "(0/-1)", "note": "Its own record has further notes. In Al_Ge–S_Ge(-1), S has left its site.", "HSE06": 0.06, "DD-r²SCAN": 0.07}]}, {"quantity": "the classical barrier to capturing a hole, in eV, where the level is in the gap and the curves give one under 2.5", "methods_and_checks": ["DFT, in supercells of 120 to 224 sites, with the screened hybrid HSE06, r²SCAN with 1/ε∞ of exact exchange (DD-r²SCAN), the middle-range hybrid HISS and plain r²SCAN. Each has its own band edges and its own curves, along the line between the two charges' minima. A small v is a vacancy. These missed their lab check: half of 16 in HSE06 were 0.12 to 2.3 eV where the measured activation energy is under 0.09, so a high one doesn't show that the real capture is slow."], "members": [{"member": "(+1/0)", "note": "Its own record has further notes."}, {"member": "(0/-1)", "note": "Its own record has further notes. In Al_Ge–S_Ge(-1), S has left its site. HSE06's, DD-r²SCAN's and HISS's rest on an extended curve.", "HSE06": 0.0, "DD-r²SCAN": 0.0}]}]}